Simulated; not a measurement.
{"formula": "Ti9Fe2Ru18B8", "space_group": "P4/mbm", "property": "Bader charges", "method": {"name": "r²SCAN, with Bader's analysis of the density", "program": "our DFT code", "known_error": "In our tests on over 100 crystals, our DFT code's and VASP's mean charges of an element differed by 0.01 e in the median, and by about 0.3 e at most, in perchlorates, where our DFT code's match a calculation with all the electrons."}, "notes": ["Sites are numbered by element in the order of the structure's list, and are given only where an element's atoms differ by 0.05 e or more.", "A Bader charge is not an oxidation state: in a salt it's usually smaller, and in an alloy it also counts how the atoms share the space.", "Our own script averages the atoms' charges, and gives any maximum of the density on a bond between two like atoms of a non-metal or metalloid to those atoms.", "Electrons between the atoms, as in an electride, count as an atom's unless the density has a maximum there.", "The remaining notes are on the crystal's structure and ground state.", "r²SCAN puts the magnetic metals Cr, Fe and Co too low in energy beside many of their compounds, so one that has been made can seem unstable, most of all where that element is among its competing phases.", "r²SCAN can give a metal moments that are too large, or that the real one lacks, and can choose the wrong order."], "structure": {"cell": {"a": 17.518, "c": 2.979}, "sites": [["Ti", "2a", 0, 0, 0], ["Ti", "4g", 0.1725, 0.6725, 0], ["Ti", "4g", 0.3026, 0.8026, 0], ["Ti", "8i", 0.0358, 0.8126, 0], ["Fe", "4g", 0.0512, 0.5512, 0], ["Ru", "4h", 0.4203, 0.9203, 0.5], ["Ru", "8j", 0.0521, 0.6708, 0.5], ["Ru", "8j", 0.0685, 0.0989, 0.5], ["Ru", "8j", 0.081, 0.2555, 0.5], ["Ru", "8j", 0.1685, 0.7899, 0.5], ["B", "8i", 0.0372, 0.3361, 0], ["B", "8i", 0.1205, 0.1703, 0]], "relaxed_in": "r²SCAN", "starting_structure": "a measured one from the Crystallography Open Database"}, "values": {"mean_charges_e": {"Ti": 1.49, "Fe": 0.56, "Ru": -0.69, "B": -0.26}, "charges_of_unlike_sites_e": {"Ti1": 1.42, "Ti2": 1.41, "Ti3": 1.53, "Ti4": 1.54, "Ru1": -0.18, "Ru2": -0.72, "Ru3": -0.9, "Ru4": -0.52, "Ru5": -0.89}, "mean_basin_volumes_Å3": {"Ti": 9.2, "Fe": 10.6, "Ru": 16.3, "B": 7.4}}, "ground_state": {"method": "r²SCAN", "program": "our DFT code", "energy_above_hull_meV_per_atom": 2, "magnetic_order": "antiferromagnetic"}, "notes_on_the_results": {"notes": ["The remaining notes are on the crystal's structure and ground state.", "Against the structure on which the magnetic orders were first compared, the lowest one's relaxation shifts atoms by up to 0.08 Å."]}, "run_times": {"this_property": ["Our DFT code, r²SCAN single point with Bader charges (148 atoms, 48 k-points, spin-polarised): 34 min on 32 vCPUs (AMD EPYC)."]}}